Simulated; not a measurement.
{"formula": "ErAgW2O8", "space_group": "C2/m", "property": "phonon spectrum", "method": {"name": "harmonic phonons by finite displacements in r²SCAN", "program": "Our DFT code for the forces and phonopy 4.13 for the interpolation, with our own scripts for the force constants and sums", "known_error": "In our tests of r²SCAN on insulators without moments, the highest optical frequency at Γ, without any longitudinal shift, was typically 1.3% from the measured one (91 crystals) and the entropy at 298 K 1.2% (62), with nine in ten within about 6 and 4%, but one soft polar mode was 30% too low."}, "notes": ["The force constants are from frozen waves at 6 distinct wavevectors, on a superlattice that is at least 14 Å across.", "The LO–TO splitting is from Born charges and ε∞ found by perturbation theory in our DFT code with r²SCAN.", "The optical frequencies at Γ are without the shift of the longitudinal modes.", "The sums over the modes are given whether or not the crystal survives to each temperature, and leave out anharmonicity and thermal expansion.", "The sums also lack the part of the 4f electrons that are held in the core.", "An instability between the calculated wavevectors could be missed, as could a weak one to a uniform strain.", "The Debye temperature is that of a Debye spectrum with the same mean frequency, and can lie far from the usual one, which rests on the sound waves.", "The dispersion's lines are in the reciprocal axes of the conventional cell, and run from Γ up to the wave that doubles the primitive cell. A point with * is interpolated, which is least sure for the lowest branches, and can make a real mode imaginary. At ζ = 0 the longitudinal modes have their shift for that direction.", "Wavevectors q are in the reciprocal axes of the conventional cell. After ≡ comes the shortest equivalent one.", "Our tests of these vibrations against measurement had no crystal with a partly filled 4f shell in the core.", "The values leave out spin–orbit coupling.", "The remaining notes are on the crystal's structure and ground state.", "Er is calculated as trivalent, with its 4f electrons held in the core, so their moment and levels are left out. Its PAW file is pslibrary's, regenerated with an added f projector that was set by agreement with VASP.", "r²SCAN puts Cu's and Ag's filled d levels too high, so such a compound's gap is typically 0.8 to 1.5 eV too narrow, and can close.", "With spin–orbit coupling a gap in r²SCAN is usually too narrow, so it needn't be nearer the real one than the gap without.", "The ground state's values with spin–orbit coupling are our DFT code's without it, plus the changes that VASP finds in r²SCAN, since our DFT code can't add it with our PAW files that hold 4f electrons in the core."], "caution": "The crystal's structure or ground state is in some doubt; see the notes after the results.", "values": {"has_imaginary_modes": false, "highest_frequency_cm-1": 966, "optical_frequencies_at_gamma_cm-1": [34, 42, 63, 64, 72, 82, 96, 101, 105, 110, 116, 117, 127, 130, 132, 150, 155, 158, 158, 180, 182, 192, 203, 211, 221, 222, 233, 248, 258, 270, 271, 282, 301, 313, 319, 323, 334, 354, 356, 360, 366, 371, 374, 392, 400, 403, 406, 420, 444, 466, 484, 486, 530, 576, 593, 627, 664, 709, 719, 744, 758, 815, 824, 827, 844, 898, 899, 922, 940], "highest_longitudinal_frequency_at_gamma_cm-1": 962, "frequencies_at_zone_boundary_cm-1": {"q = (0, 0, 1/2)": [28, 37, 58, 60, 60, 68, 75, 85, 92, 101, 109, 111, 116, 117, 119, 128, 128, 144, 145, 152, 156, 168, 174, 180, 187, 211, 212, 214, 224, 234, 253, 261, 269, 271, 284, 293, 307, 320, 326, 326, 349, 352, 354, 371, 385, 392, 395, 398, 400, 410, 414, 430, 472, 485, 490, 536, 612, 632, 664, 703, 705, 719, 736, 740, 816, 816, 883, 885, 899, 906, 908, 931], "q = (1, 0, 0) ≡ (0, 1, 0)": [36, 42, 58, 59, 64, 65, 74, 79, 94, 96, 97, 108, 110, 112, 134, 137, 142, 142, 143, 145, 150, 159, 181, 188, 189, 205, 206, 218, 234, 247, 248, 253, 256, 289, 297, 306, 312, 314, 321, 336, 338, 355, 357, 363, 378, 382, 390, 401, 402, 414, 445, 463, 463, 487, 495, 539, 579, 601, 630, 663, 716, 725, 726, 782, 807, 816, 839, 871, 899, 908, 929, 966], "q = (1/2, 1/2, 0)": [37, 39, 48, 51, 60, 68, 69, 82, 94, 101, 103, 111, 112, 122, 125, 126, 128, 138, 140, 151, 164, 168, 189, 189, 198, 201, 205, 214, 223, 249, 250, 251, 260, 278, 289, 289, 309, 326, 329, 330, 345, 350, 363, 365, 371, 384, 392, 394, 406, 408, 418, 438, 476, 487, 488, 534, 599, 619, 657, 685, 710, 726, 741, 758, 816, 824, 832, 865, 900, 904, 938, 946], "q = (1/2, 1/2, 1/2)": [37, 38, 46, 59, 66, 70, 76, 86, 96, 98, 104, 110, 112, 117, 119, 131, 136, 136, 140, 146, 156, 173, 183, 184, 186, 194, 211, 218, 233, 236, 252, 260, 265, 267, 286, 297, 313, 320, 332, 332, 344, 348, 364, 373, 379, 389, 397, 402, 408, 408, 437, 447, 478, 485, 491, 535, 580, 600, 630, 664, 716, 717, 743, 744, 812, 821, 865, 887, 908, 914, 916, 943], "q = (1, 0, 1/2)": [38, 39, 59, 65, 66, 76, 84, 86, 98, 99, 102, 113, 116, 118, 119, 132, 132, 134, 147, 150, 153, 155, 186, 188, 191, 209, 210, 212, 221, 242, 245, 254, 273, 289, 296, 308, 314, 318, 329, 333, 335, 343, 366, 369, 377, 380, 395, 396, 397, 412, 424, 427, 483, 484, 486, 532, 598, 598, 650, 682, 686, 716, 731, 747, 809, 817, 872, 897, 898, 906, 933, 943]}, "dispersion_cm-1": {"(ζ, 0, 0)": {"ζ = 0": [0, 0, 0, 34, 42, 63, 64, 73, 82, 96, 101, 105, 111, 116, 117, 127, 130, 132, 150, 155, 158, 180, 180, 191, 192, 203, 211, 221, 222, 233, 248, 267, 270, 271, 285, 301, 313, 319, 324, 334, 355, 360, 360, 371, 371, 374, 393, 400, 403, 406, 420, 444, 479, 484, 486, 530, 593, 627, 628, 703, 719, 744, 758, 768, 815, 827, 837, 844, 898, 905, 922, 940], "ζ = 1/2*": [36, 37, 44, 54, 61, 65, 67, 88, 93, 96, 99, 104, 113, 117, 122, 128, 129, 143, 146, 154, 158, 164, 183, 189, 194, 207, 212, 218, 218, 246, 250, 257, 266, 278, 290, 297, 308, 319, 320, 336, 345, 352, 358, 365, 376, 383, 386, 400, 402, 407, 414, 441, 479, 484, 490, 534, 598, 620, 656, 682, 712, 731, 743, 774, 813, 820, 838, 859, 897, 907, 925, 952], "ζ = 1": [36, 42, 58, 59, 64, 65, 74, 79, 94, 96, 97, 108, 110, 112, 134, 137, 142, 142, 143, 145, 150, 159, 181, 188, 189, 205, 206, 218, 234, 247, 248, 253, 256, 289, 297, 306, 312, 314, 321, 336, 338, 355, 357, 363, 378, 382, 390, 401, 402, 414, 445, 463, 463, 487, 495, 539, 579, 601, 630, 663, 716, 725, 726, 782, 807, 816, 839, 871, 899, 908, 929, 966]}, "(0, ζ, 0)": {"ζ = 0": [0, 0, 0, 34, 48, 63, 64, 72, 82, 96, 101, 105, 111, 115, 127, 130, 132, 133, 150, 155, 158, 166, 180, 182, 192, 211, 214, 221, 222, 233, 248, 258, 270, 271, 282, 301, 313, 319, 323, 348, 355, 356, 362, 366, 371, 391, 392, 400, 403, 420, 444, 466, 466, 486, 503, 530, 576, 593, 627, 664, 709, 719, 744, 760, 815, 824, 827, 874, 898, 899, 940, 962], "ζ = 1/2*": [29, 39, 41, 44, 63, 64, 72, 75, 89, 90, 103, 104, 106, 115, 126, 131, 134, 144, 148, 150, 163, 164, 180, 190, 190, 201, 211, 215, 230, 242, 251, 251, 259, 274, 289, 302, 308, 321, 330, 343, 348, 353, 357, 363, 376, 385, 394, 399, 405, 418, 441, 464, 468, 487, 496, 536, 578, 597, 630, 663, 711, 719, 736, 772, 811, 820, 832, 874, 900, 903, 934, 965], "ζ = 1": [36, 42, 58, 59, 64, 65, 74, 79, 94, 96, 97, 108, 110, 112, 134, 137, 142, 142, 143, 145, 150, 159, 181, 188, 189, 205, 206, 218, 234, 247, 248, 253, 256, 289, 297, 306, 312, 314, 321, 336, 338, 355, 357, 363, 378, 382, 390, 401, 402, 414, 445, 463, 463, 487, 495, 539, 579, 601, 630, 663, 716, 725, 726, 782, 807, 816, 839, 871, 899, 908, 929, 966]}, "(0, 0, ζ)": {"ζ = 0": [0, 0, 0, 34, 42, 63, 64, 73, 82, 96, 101, 105, 111, 117, 117, 130, 132, 132, 150, 155, 158, 163, 180, 184, 192, 203, 211, 222, 222, 233, 248, 261, 270, 271, 291, 301, 313, 319, 327, 334, 355, 358, 360, 371, 374, 379, 400, 403, 406, 420, 428, 444, 471, 484, 486, 530, 593, 627, 641, 708, 712, 719, 744, 758, 815, 827, 844, 871, 898, 905, 922, 940], "ζ = 1/4*": [19, 36, 37, 45, 61, 64, 71, 79, 84, 96, 98, 98, 113, 116, 120, 126, 132, 145, 151, 152, 156, 161, 180, 184, 192, 207, 213, 217, 219, 242, 242, 264, 267, 272, 292, 300, 305, 322, 324, 327, 354, 354, 362, 365, 379, 386, 394, 406, 409, 413, 417, 437, 471, 483, 490, 533, 600, 639, 642, 705, 708, 728, 741, 743, 816, 818, 866, 876, 899, 903, 917, 938], "ζ = 1/2": [28, 37, 58, 60, 60, 68, 75, 85, 92, 101, 109, 111, 116, 117, 119, 128, 128, 144, 145, 152, 156, 168, 174, 180, 187, 211, 212, 214, 224, 234, 253, 261, 269, 271, 284, 293, 307, 320, 326, 326, 349, 352, 354, 371, 385, 392, 395, 398, 400, 410, 414, 430, 472, 485, 490, 536, 612, 632, 664, 703, 705, 719, 736, 740, 816, 816, 883, 885, 899, 906, 908, 931]}}, "density_of_states": {"bin_width_cm-1": 50, "percent_of_modes": [4, 10, 13, 8, 7, 7, 7, 9, 6, 4, 1, 1, 2, 2, 5, 1, 3, 3, 4, 0]}, "mean_frequency_cm-1": 361, "mean_frequency_by_element_cm-1": {"Ag": 72, "Er": 130, "W": 199, "O": 466}, "debye_temperature_of_the_mean_frequency_K": 692, "widest_gap_cm-1": 36, "branch_groups": [{"branches": 55, "range_cm-1": [0, 503], "kinetic_energy_percent": {"O": 58, "W": 20, "Ag": 11, "Er": 11}}, {"branches": 1, "range_cm-1": [530, 539], "kinetic_energy_percent": {"O": 99}}, {"branches": 8, "range_cm-1": [575, 784], "kinetic_energy_percent": {"O": 95}}, {"branches": 8, "range_cm-1": [807, 966], "kinetic_energy_percent": {"O": 94}}], "zero_point_energy_meV_per_atom": 67.0, "vibrational_free_energy_meV_per_atom": {"50 K": 67, "100 K": 64, "200 K": 52, "298 K": 32, "600 K": -63, "1000 K": -245}, "vibrational_entropy_J_per_K_mol_atoms": {"50 K": 2.6, "100 K": 7.2, "200 K": 15.7, "298 K": 22.6, "600 K": 37.4, "1000 K": 49.4}, "isochoric_heat_capacity_J_per_K_mol_atoms": {"50 K": 4.4, "100 K": 9.2, "200 K": 15.5, "298 K": 18.9, "600 K": 22.9, "1000 K": 24.1}, "isochoric_specific_heat_at_298_K_J_per_g_K": 0.294, "mean_on_site_force_constant_N_per_m": {"Ag": 44, "Er": 200, "W": 797, "O": 259}, "rms_displacement_along_one_axis_at_298_K_Å": {"Ag": 0.155, "Er": 0.07, "W": 0.065, "O": 0.087}, "rms_displacement_along_one_axis_at_0_K_Å": {"Ag": 0.052, "Er": 0.031, "W": 0.028, "O": 0.056}, "rms_displacement_by_axis_at_298_K_Å": {"Ag": {"a": 0.127, "b": 0.217, "c": 0.118}, "Er": {"a": 0.068, "b": 0.073, "c": 0.073}, "W": {"a": 0.067, "b": 0.066, "c": 0.065}, "O": {"a": 0.086, "b": 0.09, "c": 0.088}}}, "structure": {"cell": {"a": 9.808, "b": 10.652, "c": 7.18, "beta": 126.99}, "sites": [["Ag", "4i", 0.1818, 0, 0.5169], ["Er", "4g", 0, 0.193, 0], ["W", "4h", 0, 0.3325, 0.5], ["W", "4i", 0.2938, 0, 0.0305], ["O", "4i", 0.0591, 0, 0.8686], ["O", "4i", 0.4774, 0, 0.6617], ["O", "8j", 0.0477, 0.2324, 0.3495], ["O", "8j", 0.1697, 0.3691, 0.088], ["O", "8j", 0.2266, 0.3747, 0.7537]], "relaxed_in": "r²SCAN", "starting_structure": "a measured one from the Crystallography Open Database"}, "ground_state": {"method": "r²SCAN", "program": "our DFT code", "energy_above_hull_meV_per_atom": 0, "magnetic_order_without_4f_moments": "none"}, "notes_on_the_results": {"notes": ["The zone's boundary is listed only where a wave doubles the cell. The softest mode there has 78% of its kinetic energy on Ag and 13% on W, and moves the atoms mostly along b. Ag moves furthest.", "The remaining notes are on the crystal's structure and ground state.", "The ground state's band edges weren't searched for again with spin–orbit coupling, so its gap with that may be too wide."]}, "run_times": {"this_property": ["Our DFT code, r²SCAN single point (24 atoms, 4×4×4 k-mesh): 37 s on 4 vCPUs (AMD EPYC).", "Our DFT code, r²SCAN single point, 176 runs: from 12 s (24 atoms, 4×4×4 k-mesh) to 50 s (48 atoms, 32 k-points) on 16 vCPUs (AMD EPYC), summing to 82 min.", "Our DFT code, r²SCAN DFPT permittivity and Born charges with their ground state (24 atoms, 36 k-points, 4×4×4 k-mesh for the field's response in a reduced basis): 5.2 min on 16 vCPUs (AMD EPYC).", "phonopy, phonon spectrum and thermal properties from given force constants (24 atoms): 27 s on 4 vCPUs (Intel Xeon).", "phonopy, phonon density of states from given force constants (24 atoms): 9 s on 4 vCPUs (Intel Xeon).", "phonopy, phonon dispersion from given force constants (24 atoms): 2 s on 4 vCPUs (Intel Xeon).", "Together these used 23 vCPU-hours."]}}